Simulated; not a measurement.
{"formula": "HfPd12Al3", "space_group": "P4/mmm", "property": "orbital make-up of the electronic states", "method": {"name": "r²SCAN, with Löwdin's projections of the states", "program": "our DFT code", "known_error": "In our tests on 61 crystals, our DFT code and VASP agreed within 0.05 eV on a centre and 1 point on a share nine times in ten, but another choice of orbitals often changes a share by 10 to 60% of itself, and typically moves a centre by 0.1 eV, or by 0.3 for an early metal's d and 0.7 for a metal's p."}, "notes": ["Our DFT code projects the states on free atoms' orbitals, made orthogonal by Löwdin's method, and our own script averages over energy, so counts and shares are approximate.", "A shell's centre is the mean energy of the middle 80% of its filled states, over all its element's atoms, and its marks are the means around their 10% and 90% points. Its count includes its share of the bonds, so a formally empty shell has one too.", "Energies are from the Fermi level, and states are counted down to −12 eV, or −17 for Hf 5d and Al 3p. A shell may have gaps between its marks, so its centre is a mean and needn't be a level. Weight in a distant band can pull a mark far out, and the centre too.", "Densities of states are of both spins, and are converged to about 5%, except beside narrow peaks and in dips. Those at the Fermi level are averaged over about 0.1 eV, so beside a steep edge they take in its tail.", "The rest of the states lies in shells that aren't named, such as most elements' outer s, or in no orbital, as between the atoms. Most metals' empty p shells aren't projected on, so their neighbours' counts and shares take in part of that weight.", "These states are calculated without spin–orbit coupling, which would split Hf 5d."], "values": {"filled_shells": {"Hf 5d": {"electrons_per_atom": 2.7, "centre_eV": -3.12, "lower_mark_eV": -5.2, "upper_mark_eV": -0.7}, "Pd 4d": {"electrons_per_atom": 9.3, "centre_eV": -2.88, "lower_mark_eV": -4.8, "upper_mark_eV": -0.9}, "Al 3p": {"electrons_per_atom": 1.9, "centre_eV": -3.88, "lower_mark_eV": -5.9, "upper_mark_eV": -1.2}}, "states_at_the_fermi_level_per_eV_per_atom": 0.62, "mean_states_per_eV_per_atom_in_ranges_from_the_fermi_level": {"−1.5 to 0 eV": 1.07, "−0.3 to 0 eV": 0.83, "0 to 0.3 eV": 0.38, "0 to 1.5 eV": 0.2}, "shares_at_the_fermi_level_percent": {"Pd 4d": 73, "Hf 5d": 4, "Al 3p": 4, "the rest": 18}, "states_at_the_fermi_level_per_eV_per_atom_of_its_element": {"Hf 5d": 0.43, "Pd 4d": 0.6, "Al 3p": 0.14}}, "structure": {"cell": {"a": 3.92, "c": 15.458}, "sites": [["Hf", "1a", 0, 0, 0], ["Pd", "1c", 0.5, 0.5, 0], ["Pd", "1d", 0.5, 0.5, 0.5], ["Pd", "2h", 0.5, 0.5, 0.253], ["Pd", "4i", 0, 0.5, 0.1297], ["Pd", "4i", 0, 0.5, 0.3768], ["Al", "1b", 0, 0, 0.5], ["Al", "2g", 0, 0, 0.257]], "relaxed_in": "r²SCAN", "starting_structure": "a calculated one from the Alexandria database"}, "ground_state": {"method": "r²SCAN", "program": "our DFT code", "energy_above_hull_meV_per_atom": 32, "magnetic_order": "none"}, "notes_on_the_results": {"notes": ["Within 1.5 eV of the Fermi level the density of states, per eV and atom and averaged over about 0.1 eV, is highest (1.69) at the lower end of that range. Within 1.5 eV of the Fermi level it is lowest (0.14) at +0.55 eV."]}, "run_times": {"this_property": ["Our DFT code, r²SCAN single point with density of states (16 atoms, 243 k-points, 1,445-point k-mesh for the density of states): 16 s on 16 vCPUs (AMD EPYC)."]}}